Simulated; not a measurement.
{"material": "amorphous SiO₂/largely crystalline HfO₂ with an oxide layer of 50% Al and 50% B", "family": "dipole layers between amorphous silica and largely crystalline hafnia", "design": {"dopant": "Al", "codopant": "B", "share": 50}, "added_cations_1e14_per_cm2": {"Al": 3.63, "B": 3.63}, "method": "Learned potentials made this structure. NEP89 quenched the two films, and PET-MAD relaxed them, and then, with every mass set to 25 u, melted the middle of the stack at 5000 K, held it at 3200 K for 4.5 ps, cooled it to 1400 K in 9 ps and then to 100 K, and relaxed it. r²SCAN at 500 eV (PAW, Γ point, dipole correction) then relaxed it for up to 12 steps, towards 0.12 eV/Å. Atoms tagged 0 stayed where the potentials put them, and those tagged 2 moved as one body. The undoped stacks' and crystalline oxides' values were calculated beforehand in the DFT code, with the same PAW files. A threshold shift is the vacuum step of a blank, which is the same stack with a layer of HfO₂, less this stack's.", "check_against_measurements": "This method missed its check: for six elements, differences between mean shifts were 0.32 V off, where 0.25 was allowed and predicting no change gives 0.44. That supports a large change's direction, and not its size. The other quantities are unchecked. Measured with Al alone, in other stacks: +40 mV for each 10¹⁴/cm² (Suarez-Segovia et al., IEEE Electron Device Letters), and +0.12 V for 0.56 nm of its oxide (Zheng et al., IEEE Transactions on Electron Devices, 2022). No measured shift was compared for B.", "limits": "There is no silicon channel, gate metal or fixed charge, and the layer was put at the interface by hand. The potentials have no explicit long-range electrostatics. PET-MAD's energies favour large dipoles more than r²SCAN's do, so it probably exaggerates differences between layers. The slab's free faces can set its gap. The melt's height is fixed by an assumed volume for each oxide, which the added thickness mostly repeats.", "note": "This is one small glass. Its step scatters from glass to glass by 0.6 to 1.2 V, depending on the layer, so only the mean of many is a prediction. A state's shares are as the DFT code divides it among the atoms, and another division would give other shares.", "zero_of_the_shifts": "The blank only adds HfO₂ to HfO₂, which should shift nothing, yet its vacuum step lies 0.26 ± 0.05 V from that of the stack with no layer, for an unknown cause. So the zero of these shifts is unsure by about that much, and those from the blank were mostly more negative than the measured ones.", "threshold_shift_of_all_cells_V": {"mean": 0.003, "standard_error": 0.094, "cells": 128, "mean_from_the_stack_with_no_layer": 0.268}, "r2SCAN": {"vacuum_step_hafnia_less_silica_eV": -2.327, "slab_gap_eV": 3.783, "highest_filled_state_shares": {"Si": 0.02, "O": 0.95, "Hf": 0.02, "B": 0.0, "Al": 0.01}, "lowest_empty_state_shares": {"Si": 0.0, "O": 0.4, "Hf": 0.6, "B": 0.0, "Al": 0.0}, "threshold_shift_V": 1.706, "largest_force_left_eV_per_angstrom": 0.095, "dopants": {"Al": {"effective_coordination_number": 4.56, "oxygen_bond_angstrom": 1.826, "share_of_its_oxygens_on_Si": 0.29, "share_of_its_oxygens_on_Hf": 0.71}, "B": {"effective_coordination_number": 2.99, "oxygen_bond_angstrom": 1.37, "share_of_its_oxygens_on_Si": 0.58, "share_of_its_oxygens_on_Hf": 0.42}}, "Si_O_Si_bridges": 40, "oxygens_on_one_Si": 16, "O_O_bonds": 0}, "structure_from_the_learned_potentials": {"cell_angstrom": [10.5, 10.5, 29.0], "elements": "Si O O Si Si O O O O Si O O O Si O Si O Si O O O O Si O Si Si Si Si O O Si O O O Si Si Si Si O O O O Si O O O Si O O O O O O O O Si O O O O O O O O O Si O Si O Si O Si O O O Hf O O Hf O Hf Hf Hf O O Hf Hf O Hf O O O Hf O Hf O O O O O Hf Hf O O Hf O Hf O O O O O O Hf Hf O O Hf O O O O O Hf O Hf O O O Hf O Hf O O O Hf Hf O O Hf O O O O O O O O B B Al O Al Al O B O B Al O O O O O", "tags": "01111010111010101101110001110011001101001000010100111111110111100010000121221121212121122221121111212221221111211112212212112222221221121211212111111111111111111111", "positions_angstrom": [[6.169, 8.598, 8.663], [1.287, 9.734, 11.973], [9.616, 3.274, 9.675], [0.363, 8.391, 11.74], [0.53, 1.637, 17.246], [3.147, 6.063, 6.904], [3.214, 5.437, 10.92], [7.966, 6.501, 6.16], [5.463, 8.111, 10.023], [8.37, 3.507, 13.454], [10.057, 0.354, 13.054], [3.481, 0.656, 8.323], [4.982, 3.57, 11.132], [1.668, 5.991, 7.594], [9.628, 3.692, 14.467], [1.436, 3.488, 6.294], [4.287, 10.304, 13.384], [3.306, 1.033, 13.639], [7.749, 8.847, 8.854], [1.547, 5.943, 14.683], [4.994, 1.124, 10.35], [1.535, 7.292, 11.604], [9.06, 3.06, 6.64], [9.16, 4.525, 7.285], [2.323, 1.757, 8.511], [9.994, 3.92, 11.124], [4.53, 4.995, 11.71], [1.793, 6.083, 10.6], [2.502, 4.258, 5.281], [5.231, 5.897, 5.504], [8.733, 7.82, 9.642], [8.766, 4.426, 12.105], [0.892, 1.212, 9.032], [1.892, 6.64, 9.073], [6.231, 7.45, 11.294], [9.458, 1.403, 11.988], [6.396, 6.218, 6.647], [4.775, 8.795, 13.77], [6.425, 4.864, 7.585], [9.197, 1.808, 7.674], [0.653, 2.39, 18.69], [5.918, 7.503, 7.503], [6.14, 3.351, 7.008], [2.119, 2.193, 6.958], [5.834, 2.175, 8.077], [2.92, 2.68, 9.736], [3.899, 4.96, 5.931], [5.757, 8.285, 12.585], [10.445, 3.09, 5.7], [4.702, 3.563, 6.258], [3.367, 7.953, 13.963], [3.349, 1.966, 12.326], [0.577, 5.052, 10.828], [8.17, 2.028, 12.744], [5.787, 5.932, 11.483], [4.028, 2.306, 10.903], [9.507, 1.913, 16.767], [9.21, 0.878, 10.436], [7.493, 2.953, 6.125], [4.172, 4.878, 13.272], [7.807, 7.325, 10.9], [10.053, 8.447, 10.324], [0.09, 2.597, 11.892], [9.209, 6.753, 8.491], [0.376, 6.528, 6.673], [5.028, 0.92, 8.742], [9.906, 8.122, 12.991], [9.854, 1.72, 9.156], [5.696, 10.062, 8.242], [9.309, 6.097, 7.043], [1.32, 4.409, 7.654], [2.29, 7.342, 15.015], [7.417, 10.131, 21.901], [7.012, 3.685, 14.364], [2.163, 2.396, 23.666], [5.668, 3.767, 22.191], [9.222, 9.179, 15.979], [0.771, 7.889, 18.008], [3.919, 6.35, 23.294], [9.355, 8.634, 20.067], [2.167, 3.766, 22.193], [5.925, 3.146, 15.929], [9.166, 9.017, 22.194], [6.392, 4.664, 17.271], [5.67, 5.205, 23.717], [7.38, 1.079, 19.679], [0.686, 0.603, 19.928], [7.416, 7.605, 21.71], [0.419, 6.352, 23.294], [0.414, 7.604, 21.709], [9.167, 7.647, 23.667], [5.322, 1.085, 19.641], [6.224, 9.852, 16.733], [5.669, 10.455, 23.716], [4.149, 6.083, 19.979], [5.515, 3.836, 20.045], [9.235, 4.17, 17.48], [9.274, 0.88, 20.134], [2.164, 7.645, 23.669], [6.346, 7.768, 17.502], [2.166, 9.016, 22.195], [7.419, 6.352, 23.293], [3.912, 7.604, 21.71], [6.387, 1.277, 16.253], [0.417, 1.103, 23.291], [0.417, 10.13, 21.903], [0.519, 4.451, 19.215], [4.384, 4.444, 15.568], [1.754, 9.221, 20.104], [8.492, 6.395, 18.897], [0.413, 2.354, 21.707], [5.643, 8.952, 20.161], [1.733, 2.065, 16.27], [10.476, 5.057, 15.623], [7.393, 7.996, 19.349], [9.167, 10.455, 23.717], [3.91, 2.354, 21.708], [7.467, 4.76, 19.08], [0.419, 4.881, 21.904], [2.168, 10.454, 23.718], [2.342, 3.8, 20.079], [5.664, 2.397, 23.663], [1.436, 6.254, 19.708], [3.923, 9.731, 19.36], [2.17, 5.204, 23.719], [3.918, 1.103, 23.292], [9.164, 2.397, 23.663], [3.917, 4.88, 21.904], [5.665, 7.646, 23.665], [9.167, 3.768, 22.191], [0.631, 0.078, 17.753], [7.418, 1.103, 23.29], [3.916, 10.13, 21.904], [7.428, 9.981, 18.503], [6.072, 6.292, 19.705], [5.666, 9.018, 22.193], [3.961, 2.58, 19.392], [7.413, 2.356, 21.707], [7.759, 2.581, 18.343], [5.116, 6.316, 16.804], [9.168, 5.205, 23.717], [3.898, 2.494, 17.309], [7.418, 4.882, 21.901], [3.11, 7.114, 16.431], [9.34, 6.507, 15.309], [5.371, 6.349, 14.809], [1.76, 0.611, 13.868], [1.103, 5.187, 17.418], [3.123, 2.136, 16.238], [4.659, 5.241, 14.471], [9.733, 8.085, 14.699], [2.716, 0.98, 19.628], [0.219, 9.059, 16.849], [0.485, 7.83, 19.81], [3.768, 5.386, 18.195], [8.843, 2.873, 17.504], [4.434, 9.978, 17.529], [0.897, 0.069, 12.969], [2.184, 6.647, 17.96], [9.198, 4.08, 20.109], [1.058, 8.419, 15.332], [3.759, 1.844, 15.03], [3.523, 7.709, 18.982], [5.66, 8.965, 15.093]]}, "structure_after_r2SCAN": {"cell_angstrom": [10.5, 10.5, 29.0], "elements": "Si O O Si Si O O O O Si O O O Si O Si O Si O O O O Si O Si Si Si Si O O Si O O O Si Si Si Si O O O O Si O O O Si O O O O O O O O Si O O O O O O O O O Si O Si O Si O Si O O O Hf O O Hf O Hf Hf Hf O O Hf Hf O Hf O O O Hf O Hf O O O O O Hf Hf O O Hf O Hf O O O O O O Hf Hf O O Hf O O O O O Hf O Hf O O O Hf O Hf O O O Hf Hf O O Hf O O O O O O O O B B Al O Al Al O B O B Al O O O O O", "tags": "01111010111010101101110001110011001101001000010100111111110111100010000121221121212121122221121111212221221111211112212212112222221221121211212111111111111111111111", "positions_angstrom": [[6.169, 8.598, 8.663], [1.395, 9.747, 11.907], [9.657, 3.278, 9.659], [0.433, 8.43, 11.668], [0.909, 1.566, 17.117], [3.147, 6.063, 6.904], [3.356, 5.549, 10.897], [7.966, 6.501, 6.16], [5.524, 8.059, 10.029], [8.554, 3.511, 13.405], [10.246, 0.39, 13.078], [3.481, 0.656, 8.323], [5.036, 3.586, 11.038], [1.668, 5.991, 7.594], [9.828, 3.677, 14.402], [1.436, 3.488, 6.294], [4.509, 10.312, 13.234], [3.504, 1.005, 13.549], [7.749, 8.847, 8.854], [1.756, 5.94, 14.549], [5.004, 1.122, 10.344], [1.56, 7.286, 11.591], [9.06, 3.06, 6.64], [9.16, 4.525, 7.285], [2.323, 1.757, 8.511], [10.128, 3.896, 11.083], [4.646, 5.009, 11.658], [1.89, 6.091, 10.592], [2.502, 4.258, 5.281], [5.231, 5.897, 5.504], [8.788, 7.854, 9.607], [8.928, 4.43, 12.072], [0.892, 1.212, 9.032], [1.892, 6.64, 9.073], [6.366, 7.413, 11.259], [9.595, 1.377, 11.979], [6.396, 6.218, 6.647], [4.982, 8.818, 13.673], [6.425, 4.864, 7.585], [9.197, 1.808, 7.674], [1.049, 2.307, 18.562], [5.918, 7.503, 7.503], [6.14, 3.351, 7.008], [2.119, 2.193, 6.958], [5.834, 2.175, 8.077], [2.934, 2.7, 9.715], [3.899, 4.96, 5.931], [5.987, 8.288, 12.54], [10.445, 3.09, 5.7], [4.702, 3.563, 6.258], [3.581, 7.966, 13.836], [3.416, 1.998, 12.294], [0.758, 4.978, 10.816], [8.329, 2.019, 12.749], [5.943, 5.897, 11.48], [4.061, 2.334, 10.856], [9.893, 1.826, 16.637], [9.252, 0.863, 10.446], [7.493, 2.953, 6.125], [4.301, 4.85, 13.221], [7.934, 7.312, 10.879], [10.119, 8.508, 10.256], [0.224, 2.561, 11.824], [9.209, 6.753, 8.491], [0.376, 6.528, 6.673], [5.028, 0.92, 8.742], [9.977, 8.185, 12.93], [9.854, 1.72, 9.156], [5.696, 10.062, 8.242], [9.309, 6.097, 7.043], [1.32, 4.409, 7.654], [2.523, 7.321, 14.88], [7.88, 10.044, 21.734], [7.199, 3.719, 14.29], [2.626, 2.309, 23.499], [6.13, 3.68, 22.024], [9.433, 9.119, 15.954], [1.152, 7.811, 17.855], [4.382, 6.264, 23.127], [9.832, 8.586, 19.9], [2.63, 3.679, 22.026], [6.201, 3.084, 15.858], [9.629, 8.93, 22.027], [6.752, 4.626, 17.138], [6.132, 5.119, 23.55], [7.83, 0.967, 19.55], [1.113, 0.48, 19.763], [7.878, 7.518, 21.542], [0.882, 6.266, 23.127], [0.877, 7.518, 21.542], [9.629, 7.56, 23.5], [5.779, 1.032, 19.55], [6.762, 9.798, 16.523], [6.131, 10.369, 23.55], [4.57, 5.984, 19.802], [5.932, 3.79, 19.886], [9.565, 4.088, 17.309], [9.722, 0.828, 20.024], [2.627, 7.559, 23.502], [6.795, 7.705, 17.316], [2.629, 8.93, 22.028], [7.881, 6.265, 23.126], [4.374, 7.518, 21.543], [6.833, 1.238, 16.096], [0.88, 1.016, 23.124], [0.88, 10.043, 21.736], [0.962, 4.364, 19.078], [4.667, 4.394, 15.489], [2.214, 9.109, 19.941], [8.934, 6.314, 18.734], [0.876, 2.267, 21.54], [6.111, 8.886, 20.0], [2.11, 2.04, 16.177], [10.722, 5.026, 15.528], [7.822, 7.911, 19.136], [9.63, 10.368, 23.55], [4.373, 2.267, 21.541], [7.881, 4.69, 18.898], [0.881, 4.794, 21.737], [2.63, 10.368, 23.551], [2.803, 3.735, 19.922], [6.127, 2.31, 23.496], [1.9, 6.183, 19.549], [4.398, 9.644, 19.188], [2.632, 5.117, 23.552], [4.38, 1.016, 23.125], [9.627, 2.31, 23.496], [4.38, 4.794, 21.737], [6.127, 7.56, 23.498], [9.63, 3.681, 22.024], [1.009, -0.002, 17.598], [7.88, 1.017, 23.123], [4.379, 10.043, 21.737], [7.894, 9.908, 18.352], [6.494, 6.229, 19.528], [6.129, 8.931, 22.026], [4.404, 2.473, 19.264], [7.875, 2.27, 21.54], [8.15, 2.491, 18.219], [5.467, 6.302, 16.654], [9.631, 5.119, 23.55], [4.307, 2.41, 17.177], [7.881, 4.796, 21.734], [3.404, 7.073, 16.258], [9.575, 6.476, 15.277], [5.638, 6.291, 14.673], [1.986, 0.525, 13.848], [1.447, 5.118, 17.282], [3.49, 2.082, 16.123], [4.893, 5.183, 14.379], [9.927, 8.044, 14.63], [3.144, 0.892, 19.474], [0.495, 8.984, 16.745], [0.935, 7.748, 19.652], [4.132, 5.323, 18.022], [9.205, 2.782, 17.353], [5.002, 9.959, 17.422], [1.071, 0.06, 12.944], [2.572, 6.558, 17.792], [9.644, 4.01, 19.945], [1.271, 8.388, 15.206], [4.085, 1.778, 14.914], [4.01, 7.634, 18.765], [5.868, 8.969, 15.0]]}, "run_times": ["melt and quench of 2 cells with the learned potential PET-MAD, 64 runs (164 atoms): 2,103 to 6,297 s each on 4 vCPUs (AMD EPYC, Intel Xeon).", "r²SCAN relaxation, 128 runs (164 atoms): 118 to 925 s each on 16 vCPUs (AMD EPYC, Intel Xeon).", "HSE06 single point, 4 runs (164 atoms): 369 to 558 s each on 16 vCPUs (AMD EPYC)."]}